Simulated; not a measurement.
{"formula": "Cu2Au8Ge", "space_group": "Immm", "property": "orbital make-up of the electronic states", "method": {"name": "r²SCAN, with Löwdin's projections of the states", "program": "our DFT code", "known_error": "In our tests on 61 crystals, our DFT code and VASP agreed within 0.05 eV on a centre and 1 point on a share nine times in ten, but another choice of orbitals often changes a share by 10 to 60% of itself, and typically moves a centre by 0.1 eV, or by 0.3 for an early metal's d and 0.7 for a metal's p."}, "notes": ["Our DFT code projects the states on free atoms' orbitals, made orthogonal by Löwdin's method, and our own script averages over energy, so counts and shares are approximate.", "A shell's centre is the mean energy of the middle 80% of its filled states, over all its element's atoms, and its marks are the means around their 10% and 90% points. Its count includes its share of the bonds, so a formally empty shell has one too.", "Energies are from the Fermi level, and states are counted down to −12 eV, or −17 for Ge 4s and Ge 4p. A shell may have gaps between its marks, so its centre is a mean and needn't be a level. Weight in a distant band can pull a mark far out, and the centre too.", "Densities of states are of both spins, and are converged to about 5%, except beside narrow peaks and in dips. Those at the Fermi level are averaged over about 0.1 eV, so beside a steep edge they take in its tail.", "These states are calculated without spin–orbit coupling, which would split Au 5d."], "caution": "Some of these results are doubtful; see the notes after them.", "values": {"filled_shells": {"Cu 3d": {"electrons_per_atom": 9.8, "centre_eV": -2.41, "lower_mark_eV": -4.4, "upper_mark_eV": -1.7}, "Au 5d": {"electrons_per_atom": 9.7, "centre_eV": -4.51, "lower_mark_eV": -6.4, "upper_mark_eV": -2.4}, "Ge 4s": {"electrons_per_atom": 1.8, "centre_eV": -8.43, "lower_mark_eV": -11.0, "upper_mark_eV": -1.4}, "Ge 4p": {"electrons_per_atom": 3.0, "centre_eV": -4.34, "lower_mark_eV": -7.6, "upper_mark_eV": -0.4}}, "states_at_the_fermi_level_per_eV_per_atom": 0.32, "mean_states_per_eV_per_atom_in_ranges_from_the_fermi_level": {"−1.5 to 0 eV": 0.34, "−0.3 to 0 eV": 0.32, "0 to 0.3 eV": 0.31, "0 to 1.5 eV": 0.28}, "shares_at_the_fermi_level_percent": {"Au 5d": 24, "Ge 4p": 19, "Cu 3d": 7, "Ge 4s": 2, "the rest": 49}, "states_at_the_fermi_level_per_eV_per_atom_of_its_element": {"Cu 3d": 0.12, "Au 5d": 0.11, "Ge 4s": 0.067, "Ge 4p": 0.66}}, "structure": {"cell": {"a": 4.164, "b": 7.497, "c": 11.888}, "sites": [["Cu", "4i", 0, 0, 0.1929], ["Au", "4g", 0, 0.1823, 0], ["Au", "4j", 0.5, 0, 0.3562], ["Au", "8l", 0, 0.2801, 0.339], ["Ge", "2c", 0.5, 0.5, 0]], "relaxed_in": "r²SCAN", "starting_structure": "a calculated one from the Alexandria database"}, "ground_state": {"method": "r²SCAN", "program": "our DFT code", "energy_above_hull_meV_per_atom": 83, "magnetic_order": "none"}, "notes_on_the_results": {"notes": ["Within 1.5 eV of the Fermi level the density of states, per eV and atom and averaged over about 0.1 eV, is highest (0.45) at the lower end of that range. Within 1.5 eV of the Fermi level it is lowest (0.25) at +1.20 eV.", "The rest of the states lies in shells that aren't named, such as most elements' outer s, or in no orbital, as between the atoms. At the Fermi level it is so large that the named shells are a poor description. Most metals' empty p shells aren't projected on, so their neighbours' counts and shares take in part of that weight."]}, "run_times": {"this_property": ["Our DFT code, r²SCAN single point with density of states (11 atoms, 10×10×10 k-mesh, 18×18×18 k-mesh for the density of states): 2.8 min on 16 vCPUs (Intel Xeon)."]}}